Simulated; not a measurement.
{"formula": "Ni5Te2O12", "space_group": "C2", "property": "relaxed structure and formation energy", "method": {"name": "r²SCAN+U (U = 2.4 eV on Ni)", "program": "dft", "known_error": "On oxides and halides with a U in our tests, it missed measured formation enthalpies by 0.03 eV per atom and volumes by 1% on average. Its competing phases and elements may have used any of our builds. Put on one zero, their energies agreed within 0.13 meV per atom in nine of ten, but about one magnetic run in fifty ended in another state."}, "notes": ["A learned potential took the relaxation's first steps, and DFT finished it. No distortion of lower symmetry was looked for, except any that an order of spins or orbitals brings, so the crystal may be unstable against one.", "The values with spin–orbit coupling rest on a further run, with no atom moved and the spins started along c. All the others leave it out.", "The hull is built from a list of measured and predicted phases of these elements, in the same method. Most of those were relaxed by a learned potential and then loosely by DFT, which in a few left the potential's cell as it was.", "The energies of the metals with a U, and of O₂, F₂ and Cl₂, each have a shift that is fitted to measured formation enthalpies.", "A label such as Ni1 counts that element's sites, in the structure's order.", "The formation energy is relative to Ni's fitted energy, trigonal Te and O₂'s fitted energy.", "Our list of phases has no other structure of this formula, so none was compared.", "The relaxed crystal is itself among the listed phases, one from the Materials Project.", "Its gap is called direct or indirect in the zone of the magnetic cell, which is twice as large as the crystal's primitive cell and folds its bands.", "In our tests on oxides of divalent Mn or Ni, the gap in r²SCAN with a U was mostly too narrow, by up to 1.8 eV.", "r²SCAN+U can choose the wrong magnetic order, or give one to a crystal that really has none."], "structure": {"cell": {"a": 5.032, "b": 8.91, "c": 9.823, "beta": 103.4}, "sites": [["Ni", "2a", 0, 0, 0], ["Ni", "2a", 0, 0.3408, 0], ["Ni", "2b", 0, 0.8658, 0.5], ["Ni", "4c", 0.2362, 0.669, 0.7435], ["Te", "2a", 0, 0.6707, 0], ["Te", "2b", 0, 0.1948, 0.5], ["O", "4c", 0.0889, 0.0331, 0.3903], ["O", "4c", 0.1115, 0.5202, 0.8839], ["O", "4c", 0.1139, 0.8219, 0.8863], ["O", "4c", 0.1232, 0.1702, 0.8893], ["O", "4c", 0.1248, 0.7236, 0.3916], ["O", "4c", 0.1476, 0.3345, 0.383]], "relaxed_in": "r²SCAN+U (U = 2.4 eV on Ni)", "before_relaxation": {"source": "a calculated one from the Alexandria database", "space_group": "C2", "cell": {"a": 5.086, "b": 9.081, "c": 9.929, "beta": 103.37}, "sites": [["Ni", "2a", 0, 0, 0], ["Ni", "2a", 0, 0.3389, 0], ["Ni", "2b", 0, 0.8669, 0.5], ["Ni", "4c", 0.2355, 0.6679, 0.7416], ["Te", "2a", 0, 0.6698, 0], ["Te", "2b", 0, 0.1946, 0.5], ["O", "4c", 0.091, 0.0361, 0.3892], ["O", "4c", 0.1124, 0.5198, 0.8843], ["O", "4c", 0.1152, 0.8207, 0.8873], ["O", "4c", 0.1216, 0.1692, 0.8898], ["O", "4c", 0.1284, 0.7246, 0.3894], ["O", "4c", 0.1458, 0.3321, 0.3814]]}}, "values": {"formation_energy_eV_per_atom": -1.078, "energy_above_hull_meV_per_atom": 112, "band_gap_eV": 0.74, "gap_is_direct": false, "least_direct_gap_eV": 0.78, "density_g_per_cm3": 5.74, "volume_Å3_per_atom": 11.28, "magnetic_order": "antiferromagnetic", "kind_of_order_is_decided_in_this_method": true, "net_moment_μB_per_formula_unit": 0.0, "formation_energy_with_spin_orbit_eV_per_atom": -1.071, "band_gap_with_spin_orbit_eV": 0.74, "dimensions_of_bonding": 3, "is_polar": true, "nearest_neighbours_Å": {"Ni–O": 1.86, "Te–O": 1.91}, "neighbours": {"Ni1 and Ni2": "6 O at 2.01 to 2.11 Å [NiO₆ octahedron, angles 82 to 97°]", "Ni3": "6 O (2 at 1.86, 2 at 1.90 and 2 at 1.95 Å) [NiO₆ octahedron, angles 80 to 98°]", "Ni4": "6 O at 2.04 to 2.15 Å [NiO₆ octahedron, angles 77 to 106°]", "Te1 and Te2": "6 O at 1.91 to 1.96 Å [TeO₆ octahedron, angles 78 to 101°]", "O1": "1 Te at 1.91 Å and 2 Ni at 1.95 and 2.12 Å", "O2, O3 and O4": "1 Te at 1.92 to 1.95 Å and 3 Ni at 2.01 to 2.15 Å", "O5 and O6": "2 Ni at 1.86 to 2.10 Å and 1 Te at 1.95 to 1.96 Å"}, "shortest_distances_of_other_pairs_Å": {"Ni–Ni": 2.89}, "lowest_mixture_of_other_formulas": [{"formula": "Ni3TeO6", "space_group": "R3", "share_of_atoms": 0.789, "formation_energy_eV_per_atom": -1.263, "structure_is_from": "the Materials Project"}, {"formula": "NiTeO4", "space_group": "P2_1/c", "share_of_atoms": 0.158, "formation_energy_eV_per_atom": -1.219, "structure_is_from": "the Materials Project"}, {"formula": "O2", "share_of_atoms": 0.053}], "energy_above_that_mixture_meV_per_atom": 112}, "notes_on_the_results": {"notes": ["Through their 6 O, Ni1 and Ni2 each share edges with 5 Ni and 3 Te, and corners with 2 Ni (Ni–O–Ni 170°). Through its 6 O, Ni3 shares edges with 2 Ni and 3 Te, and corners with 2 Ni (Ni–O–Ni 164°). Through its 6 O, Ni4 shares edges with 3 Ni and 2 Te, and corners with 3 Ni (Ni–O–Ni 164 to 170°) and 2 Te. Through its 6 O, Te1 shares edges with 8 Ni, and corners with 2 Ni. Through its 6 O, Te2 shares edges with 5 Ni, and corners with 2 Ni.", "Occupations of the d shells' natural orbitals, out of 1 for each spin, with U = 2.4 eV on Ni: Ni1, majority 1.00 × 3, 0.99 × 2 and minority 1.00, 0.99 × 2, 0.17, 0.16; Ni2, majority 1.00 × 4, 0.99 and minority 1.00, 0.99 × 2, 0.17, 0.15; Ni3, majority 1.00 × 2, 0.99, 0.59, 0.55 and minority 1.00 × 2, 0.99, 0.51, 0.47; Ni4, majority 1.00 × 3, 0.99 × 2 and minority 1.00, 0.99 × 2, 0.14, 0.12."]}, "run_times": {"relaxation_and_ground_state": ["The learned potential PET-OMat, first guess at the structure, which DFT may not use (19 atoms): 12 s on 4 vCPUs (AMD EPYC).", "r²SCAN+U single point, 13 runs (19 atoms): from 28 s (108 k-points, light settings) to 63 s (45 k-points, spin-polarised) on 4 vCPUs (AMD EPYC), summing to 10 min.", "r²SCAN+U single point, 32 runs (spin-polarised): from 17 s (19 atoms, 108 k-points, light settings) to 1.9 min (38 atoms, 120 k-points) on 16 vCPUs (AMD EPYC), summing to 21 min.", "r²SCAN+U search for the lowest filling of the orbitals, 2 runs (19 atoms, 12 k-points, spin-polarised, light settings): 2.8 to 5.4 min each on 4 vCPUs (AMD EPYC).", "r²SCAN+U relaxation, 4 runs (spin-polarised): from 46 s (19 atoms, 108 k-points, 6 steps) to 2.0 min (38 atoms, 54 k-points, 6 steps) on 16 vCPUs (AMD EPYC), summing to 5.3 min.", "r²SCAN+U single point, 3 runs (19 atoms, 108 k-points, spin-polarised, light settings): 39 to 45 s each on 16 vCPUs (AMD EPYC), summing to 2.1 min.", "r²SCAN+U single point with band energies, 3 runs (38 atoms, spin-polarised): from 50 s (36 k-points, bands at 14 k-points) to 4.2 min (120 k-points, bands at 125 k-points) on 16 vCPUs (AMD EPYC), summing to 7.4 min.", "r²SCAN+U+SOC single point with band energies (38 atoms, 36 k-points, bands at 14 k-points): 22 min on 16 vCPUs (AMD EPYC).", "Together these used 17 vCPU-hours."]}}